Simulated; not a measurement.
{"formula": "C3H7NO5", "space_group": "P2_1/c", "property": "orbital make-up of the electronic states", "method": {"name": "r²SCAN+rVV10, with Löwdin's projections of the states", "program": "our DFT code", "known_error": "In our tests on 61 crystals, our DFT code and VASP agreed within 0.05 eV on a centre and 1 point on a share nine times in ten, but another choice of orbitals often changes a share by 10 to 60% of itself, and typically moves a centre by 0.1 eV, or by 0.3 for an early metal's d and 0.7 for a metal's p."}, "notes": ["Our DFT code projects the states on free atoms' orbitals, made orthogonal by Löwdin's method, and our own script averages over energy, so counts and shares are approximate.", "A shell's centre is the mean energy of the middle 80% of its filled states, over all its element's atoms, and its marks are the means around their 10% and 90% points. Its count includes its share of the bonds, so a formally empty shell has one too.", "What a shell has below the lowest energy that is counted, as in the 2s bands of N, O and F, is left out, so its count can be short.", "Energies are from the valence-band top, and states are counted down to −12 eV. A shell may have gaps between its marks, so its centre is a mean and needn't be a level. Weight in a distant band can pull a mark far out, and the centre too.", "The shares of the highest filled and the lowest empty state are means over any states that are degenerate with them. Those within 0.3 eV can differ, since a flatter band nearby can outweigh that state.", "The rest of the states lies in shells that aren't named, such as most elements' outer s, or in no orbital, as between the atoms.", "The remaining notes are on the crystal's structure and ground state.", "The gap in r²SCAN+rVV10 is typically 20 to 30% too narrow, by our tests."], "values": {"filled_shells": {"C 2p": {"electrons_per_atom": 2.0, "centre_eV": -5.44, "lower_mark_eV": -8.5, "upper_mark_eV": -1.5}, "H 1s": {"electrons_per_atom": 0.5, "centre_eV": -6.65, "lower_mark_eV": -8.6, "upper_mark_eV": -2.8}, "O 2p": {"electrons_per_atom": 4.7, "centre_eV": -3.02, "lower_mark_eV": -7.5, "upper_mark_eV": -0.3}, "N 2p": {"electrons_per_atom": 4.2, "centre_eV": -6.73, "lower_mark_eV": -7.4, "upper_mark_eV": -4.8}}, "shares_within_0.3_eV_of_the_valence_band_top_percent": {"O 2p": 82, "C 2p": 11, "H 1s": 2, "N 2p": 2, "the rest": 3}, "shares_within_0.3_eV_of_the_conduction_band_bottom_percent": {"C 2p": 48, "O 2p": 34, "H 1s": 9, "the rest": 9}, "shares_of_the_highest_filled_state_percent": {"O 2p": 78, "C 2p": 16, "N 2p": 2, "H 1s": 1, "the rest": 3}, "shares_of_the_lowest_empty_state_percent": {"C 2p": 46, "O 2p": 31, "H 1s": 11, "the rest": 11}}, "structure": {"cell": {"a": 4.078, "b": 9.04, "c": 14.17, "beta": 95.92}, "sites": [["C", "4e", -0.012, 0.2078, 0.3547], ["C", "4e", 0.1812, 0.1499, 0.844], ["C", "4e", 0.1992, 0.0689, 0.3428], ["H", "4e", 0.1337, 0.609, 0.0326], ["H", "4e", 0.2042, 0.7056, 0.2057], ["H", "4e", 0.1962, 0.2041, 0.0344], ["H", "4e", 0.2966, 0.1932, 0.1534], ["H", "4e", 0.4649, 0.6144, 0.4201], ["H", "4e", 0.4522, 0.0516, 0.7521], ["H", "4e", 0.5162, 0.1981, 0.5875], ["O", "4e", 0.152, 0.7086, 0.0591], ["O", "4e", 0.2255, 0.5229, 0.9086], ["O", "4e", 0.2205, 0.0578, 0.9072], ["O", "4e", 0.2873, 0.1399, 0.7605], ["O", "4e", 0.3188, 0.0591, 0.2641], ["N", "4e", 0.385, 0.2042, 0.0885]], "relaxed_in": "r²SCAN+rVV10", "starting_structure": "a measured one from the Crystallography Open Database"}, "ground_state": {"method": "r²SCAN+rVV10", "program": "our DFT code", "energy_above_hull_meV_per_atom": 92, "magnetic_order": "none"}, "notes_on_the_results": {"notes": ["The remaining notes are on the crystal's structure and ground state.", "Its volume ends 7% smaller than in the measured structure from which it began. The calculation leaves out thermal and zero-point expansion."]}, "run_times": {"this_property": ["Our DFT code, r²SCAN+rVV10 single point with density of states (64 atoms, 54 k-points, 336-point k-mesh for the density of states): 1.9 min on 16 vCPUs (AMD EPYC)."]}}